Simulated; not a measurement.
{"step": "Mo(C6H6)2* → Mo(C6H6)* + C6H6*", "covered_by": "C6H6*, 2 in the cell, or 1.1 a nm²", "abbreviations": {"C6H6": "benzene, C6H6"}, "face": "Mo(110)", "about": "Part of a network of reactions for the thermal atomic layer deposition of Mo on itself. The slab was cut from the crystal at rev-vdW-DF2's lattice (a = 3.149 Å), and is 6.7 Å thick, with its lowest 50% of atoms held. In rev-vdW-DF2's tests of this slab with Cl, CO and an adatom, a finer k-mesh than the energies' moved an energy of adsorption by up to 0.03 eV (1.5%), a wider cell (where the site was the same) by 0.02 eV (0.8%), and more held layers by 0.02 eV (0.9%), where the percentages are of those energies' mean size. ", "method": "Plane-wave PAW DFT in our DFT code. rev-vdW-DF2 made the structures and vibrations, from starts that learned potentials proposed, and r²SCAN+rVV10, optB88-vdW and RPBE are single points on those structures. optB88-vdW is close kin to rev-vdW-DF2, so their agreement shows little. RPBE has no dispersion, so it binds large fragments too weakly, to the slab and to each other. A star marks what is adsorbed. Energies are electronic, with no zero-point energy unless they say so. PET-MAD ran with D3 dispersion. The slab is Mo100, with its lowest 50 atoms held, in a cell of 1.75 nm² by 27.5 Å, with a dipole correction. Its k-mesh is 2×2 shifted for structures and 3×3 for energies, which are extrapolated from a Gaussian smearing of 0.2 eV. Each energy had a search for lower electronic states. rev-vdW-DF2's also tested for a magnet, and the other methods have spin only where it found one. In a bond or a structure the slab's atoms are marked (s) and the layer's (l), and z is from the slab's highest atom under the layer alone. Atoms count as bonded within 1.22 times the sum of their covalent radii plus 0.1 Å, and hollows of different stacking aren't told apart. Wavenumbers are with the slab held still, so by the reduced mass the stretch of a bond to one of its atoms is too low, by up to about half where that atom is much the lighter. The layer is held still too, so the stretch of a heavy atom's bond to one of its light atoms can be several times too low. The layer's copies are spectators, and whatever the equation names is added to them. Every structure has that same count, which stay whole on the slab but are arranged anew, and its energy is taken against the layer alone, as its own search arranged it, which needn't be the lowest way. What is added can squeeze the spectators into the rest of a small cell, which can cost more than on a wide face at this coverage. Only a metal atom that is added, bare or in a complex, may bond to spectators, and not if one of its ligands is their like. Any other bond to one counts as another species, and so as another step. Whether such a layer would form, or last at a process's temperature, isn't tested here. Each reactant and product is at its lowest found, in a cell of its own with the whole layer. But Mo(C6H6)2* was sought by landing the free molecule, so a lower form may lie behind a barrier. A path may pass through such a form, and the values still count from the given one.", "the_layer_alone_in_rev-vdW-DF2": {"copies_by_their_bonds": {"C to 1 Mo (×3); C to 2 Mo (×2); C to 3 Mo": 2}}, "search": "The learned potential PET-MAD began 64 scans, tried tops in 64 further arrangements of the spectators, and refined the lowest. DFT tried 3 of its lowest paths, and a lower one may exist. Moves between sites, of the spectators too, are taken to be faster than the step.", "known_errors": ["Against 15 barriers of small molecules on Ru, Rh, Ir and NiAl, derived from measurements (three are those of functionals that match molecular beams, one of them RPBE), the mean absolute error was 0.41 eV (46% of the mean size) in rev-vdW-DF2, 0.50 (55%) in r²SCAN+rVV10, 0.35 (39%) in optB88-vdW and 0.16 (18%) in RPBE. On average rev-vdW-DF2 put the 7 from the gas 0.56 eV (77%) too low, the 5 splittings on the surface 0.29 eV (31%) too low and the 3 recombinations 0.28 eV (22%) too high. In rev-vdW-DF2, 29 differences between them of over 0.2 eV (0.87 on average) were 58% off, and 86% had the right sign. So rev-vdW-DF2 missed our pass mark (0.2 eV and 25%, with differences under 50% off and 85% right in sign). RPBE met it. Trends between faces are barely tested. No measured case had a halogen, a precursor or a large ligand, or was on Mo or a silicide.", "In all 26 whole reactions that were checked against tabulated enthalpies (of metal halides, carbonyls and RuO₄), all four methods put the way from the gaseous precursor to the film too far uphill, by a mean 1.6 to 1.9 eV a molecule (47% to 57% of the mean size). Their spread doesn't show this error, and how it's shared among the steps is unknown.", "That check is of clean faces. Among spectators only two values were checked, water's binding among O on Ru and CO's barrier to burning among O on Rh (with 0.44 of a layer, against the measured 0.5), and the mean absolute error was 0.18 eV (20% of the mean size) in rev-vdW-DF2, 0.33 (37%) in r²SCAN+rVV10, 0.18 (21%) in optB88-vdW and 0.27 (30%) in RPBE. These are too few for a pass.", "A lower arrangement may exist. A fragment that is no step's reactant has seldom had such a start.", "Of 161 random states and tops on covered faces, a search twice as long from another seed found one lower by over 0.1 eV for 29 (18%), by 1.12 eV at most, and only a higher one for 25. It found one for 1 of the 2 that had none.", "In 14 random cases with no spin in the narrower cells, VASP's r²SCAN+rVV10 gave the saddles' heights over their two ends within 0.008 eV of this program's on average (1.0% of their mean size), and 0.04 eV at worst."], "outcome": "On the lowest proposed path DFT couldn't converge this step's saddle, so the barrier is only an estimate, which may be too high or too low. The top is no stationary point: DFT relaxed it with its reacting coordinates held where PET-MAD's path was highest, and with springs on any other bond within the adsorbate that was about to part. Its distances from the slab were held too, as a first relaxation slid away from that point or was otherwise unsound. ", "in_rev-vdW-DF2": {"apart": {"Mo(C6H6)2*": "C to 1 Mo (×5); C to 3 Mo"}, "at_the_top": {"bonds_to_the_slab_Å": {"C2–Mo(s)": [2.17], "C4–Mo(s)": [2.53, 2.56], "C6–Mo(s)": [2.24], "C8–Mo(s)": [2.34, 2.42, 2.7], "C10–Mo(s)": [2.11], "C12–Mo(s)": [2.47, 2.49, 2.51]}, "own_bonds_Å": {"C2–C4": 1.45, "Mo1–C6": 2.19, "C4–C6": 1.47, "C6–H7": 1.15, "Mo1–C8": 2.48, "C6–C8": 1.52, "Mo1–H9": 2.17, "C8–C10": 1.49, "C2–C12": 1.47, "C10–C12": 1.47, "Mo1–C14": 2.19, "Mo1–C16": 2.18, "C14–C16": 1.43, "Mo1–C18": 2.19, "C16–C18": 1.43, "Mo1–C20": 2.22, "C18–C20": 1.44, "Mo1–C22": 2.24, "C20–C22": 1.43, "Mo1–C24": 2.19, "C14–C24": 1.43, "C22–C24": 1.44}, "bader_charge_e": -1.21, "bader_charges_e": {"Mo1": 1.06, "C2": -0.19, "C4": -0.18, "C6": -0.43, "C8": -0.4, "C10": -0.21, "C12": -0.29, "C14": -0.15, "C16": -0.14, "C18": -0.15, "C20": -0.14, "C22": -0.14, "C24": -0.14}, "work_function_eV": {"the_layer_alone": 4.02, "with_it": 3.52}, "wavenumbers_cm-1": "11 40 41 70 84 92 122 155 217 250 276 363 392 407 408 433 437 489 508 531 550 560 584 608 612 613 640 695 751 776 778 789 791 823 827 833 846 854 882 909 951 963 967 972 987 1018 1038 1062 1086 1099 1108 1161 1204 1241 1251 1282 1304 1329 1382 1385 1397 1434 1448 2424 2569 2757 2985 3001 3031 3048 3058 3087 3091 3098 3104", "to_the_nearest_spectators_Å": ["H25–H(l) 2.08", "H13–H(l) 2.78"]}}, "notes": ["The clean face's top is no saddle.", "The two faces' tops are bound in unlike ways, so their difference includes a change of path.", "In RPBE the reactant lies above the free molecule at this structure, so barriers and rates from that state mean little there."], "doubts": ["The barrier to getting through the layer from the gas has no estimate here, and may be what limits this step."], "run_times": ["a search for a fragment's layers with the learned potential PET-MAD (172 atoms): 2,164 s on 16 vCPUs (Intel Xeon).", "anneals by molecular dynamics, and relaxations with a learned potential, and not DFT (124 atoms): 101 s on one shared H100.", "relaxations with a learned potential, and not DFT (124 atoms): 2 s on one shared H100.", "rev-vdW-DF2 relaxation of a slab in our DFT code, 4 runs (124 atoms): 256 to 274 s each on 16 vCPUs (AMD EPYC).", "rev-vdW-DF2 single point on a slab in our DFT code, with a search for lower electronic states, 2 runs (124 atoms): 66 to 498 s each on 16 vCPUs (AMD EPYC).", "a search for a fragment's poses with the learned potential PET-MAD (125 atoms): 539 s on 16 vCPUs (AMD EPYC).", "a search for a step's saddles with the learned potential PET-MAD, 2 runs (125 to 149 atoms): 6,172 to 8,275 s each on 16 vCPUs (AMD EPYC).", "a search for a fragment's poses among spectators with the learned potential PET-MAD (149 atoms): 434 s on 16 vCPUs (Intel Xeon).", "rev-vdW-DF2 search for a saddle and its ends in our DFT code, with the learned potential PET-MAD choosing the steps (149 atoms): 9,866 s on 16 vCPUs (AMD EPYC).", "a run of our DFT code that needed more memory, 2 runs (124 to 149 atoms): 363 to 807 s each on 16 vCPUs (AMD EPYC, Intel Xeon).", "rev-vdW-DF2 single point on a slab in our DFT code, with a search for lower electronic states, 2 runs (124 to 149 atoms): 257 to 263 s each on 32 vCPUs (AMD EPYC).", "r²SCAN+rVV10 single point on a slab in our DFT code, with a search for lower electronic states, 2 runs (124 to 149 atoms): 306 to 477 s each on 16 vCPUs (AMD EPYC).", "optB88-vdW single point on a slab in our DFT code, with a search for lower electronic states, 2 runs (124 to 149 atoms): 147 to 239 s each on 16 vCPUs (AMD EPYC).", "RPBE single point on a slab in our DFT code, with a search for lower electronic states, 2 runs (124 to 149 atoms): 118 to 151 s each on 16 vCPUs (AMD EPYC, Intel Xeon).", "rev-vdW-DF2 relaxation of a held top in our DFT code, with the learned potential PET-MAD choosing the steps (149 atoms): 435 s on 16 vCPUs (Intel Xeon).", "rev-vdW-DF2 force constants of an adsorbate by finite differences in our DFT code, 5 runs (149 atoms): 1,553 to 2,507 s each on 16 vCPUs (AMD EPYC, Intel Xeon)."]}